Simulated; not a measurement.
{"formula": "La3Ta2N5S2", "space_group": "I4/mmm", "property": "dielectric response", "method": {"name": "r²SCAN perturbation theory, at 0 K", "program": "dft", "known_error": "In our tests against measurements, in r²SCAN, electronic permittivities over 5, in transition metals' compounds, were typically 16% too high (12 crystals)."}, "notes": ["In our tests on crystals that have gaps under 1.5 eV and no Pb or Bi, the electronic permittivity was up to 40% off.", "The indices and the reflectance, at normal incidence, hold well below the gap and above the vibrations, and the polarisability is by Clausius and Mossotti's relation. A single permittivity is a mean over directions, and the single index and the reflectance follow from the mean electronic permittivity. The principal indices are listed lowest first, and the birefringence is their spread.", "Tensors have x along a and y in the plane of a and b, and a Born tensor is that of the atom at its site's listed position, with a row for each direction of the field. An element's sites are numbered in the structure's order.", "The listed frequencies are harmonic, at Γ and transverse, with each degenerate set given once, and a negative one is imaginary. Stability away from Γ wasn't calculated.", "The values leave out spin–orbit coupling."], "caution": "Some of these results are doubtful; see the notes after them.", "values": {"static_permittivity": null, "electronic_permittivity": 10.3, "ionic_permittivity": null, "refractive_index": 3.22, "principal_refractive_indices": [2.904, 3.361, 3.361], "birefringence": 0.458, "reflectance_below_the_gap": 0.276, "electronic_polarisability_Å3_per_formula_unit": 35.2, "static_permittivity_tensor": null, "electronic_permittivity_tensor": [[11.3, 0, 0], [0, 11.3, 0], [0, 0, 8.43]], "born_charges_e": [{"site": "La1", "mean": 4.02, "tensor": [[4.24, 0, 0], [0, 4.24, 0], [0, 0, 3.56]]}, {"site": "La2", "mean": 4.3, "tensor": [[4.19, 0, 0], [0, 4.19, 0], [0, 0, 4.51]]}, {"site": "Ta", "mean": 9.01, "tensor": [[10.4, 0, 0], [0, 10.4, 0], [0, 0, 6.22]]}, {"site": "N1", "mean": -4.44, "tensor": [[-3.31, 0, 0], [0, -3.31, 0], [0, 0, -6.7]]}, {"site": "N2", "mean": -5.1, "tensor": [[-8.34, 0, 0], [0, -4.12, 0], [0, 0, -2.84]]}, {"site": "S", "mean": -2.89, "tensor": [[-2.59, 0, 0], [0, -2.59, 0], [0, 0, -3.49]]}], "infrared_active_frequencies_cm-1": [-155, 84, 92, 122, 138, 190, 198, 243, 405, 589, 929], "permittivity_that_each_adds": null, "other_optical_frequencies_cm-1": [-89, 67, 128, 136, 187, 208, 214, 260, 289, 483, 574], "highest_polar_longitudinal_frequency_cm-1": 979}, "structure": {"cell": {"a": 4.097, "c": 23.23}, "sites": [["La", "2a", 0, 0, 0], ["La", "4e", 0, 0, 0.1664], ["Ta", "4e", 0, 0, 0.416], ["N", "2b", 0, 0, 0.5], ["N", "8g", 0, 0.5, 0.0921], ["S", "4e", 0, 0, 0.298]], "relaxed_in": "r²SCAN", "starting_structure": "a calculated one from the Alexandria database"}, "ground_state": {"method": "r²SCAN", "program": "dft", "energy_above_hull_meV_per_atom": 0, "magnetic_order": "none"}, "notes_on_the_results": {"notes": ["The least direct gap is only 0.73 eV in r²SCAN, whose gaps are usually too narrow, so the electronic permittivity and the figures that grow with it may be too large. In our tests r²SCAN's ε∞ was 7% above measurement in GaAs, but 29% in Cu₂O, whose band edge has d states.", "The static permittivity is too unsure to count as a result. A vibration at Γ is imaginary, at 155i cm⁻¹, so in r²SCAN the crystal would distort, unless zero-point motion or heat holds it. The ions' response holds only at a minimum. Moving the atoms along the vibration at 155i cm⁻¹ would lower the space group to Imm2 or Fmm2, or further, depending on how its components are combined. From the electrons and the real vibrations alone, the static permittivity would be 43.3 in the plane of a and b and 48.0 along c, with a mean of 44.8. That leaves out a polar vibration that came out imaginary or at zero, so a real crystal's value may be far higher for a field along that vibration's dipole.", "The lowest optical vibration's kinetic energy is 76% N and 13% Ta, and the highest one's 98% N.", "By site, the lowest vibration's kinetic energy is 64% N2, 13% Ta and 12% N1.", "The structure's symmetry forbids piezoelectricity.", "The remaining notes are on the crystal's structure and ground state.", "At its size, the gap in r²SCAN is typically 20 to 40% too narrow, by our tests, and can be under half the real one."]}, "run_times": {"this_property": ["r²SCAN DFPT Γ-point phonons, permittivity and Born charges with their ground state (12 atoms, 243 k-points, further k-points of its own for the field's response): 90 s on 16 vCPUs (Intel Xeon)."]}}